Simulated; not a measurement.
{"formula": "HfZr2FeRh2Al3", "space_group": "Amm2", "property": "orbital make-up of the electronic states", "method": {"name": "r²SCAN, with Löwdin's projections of the states", "program": "our DFT code", "known_error": "In our tests on 61 crystals, our DFT code and VASP agreed within 0.05 eV on a centre and 1 point on a share nine times in ten, but another choice of orbitals often changes a share by 10 to 60% of itself, and typically moves a centre by 0.1 eV, or by 0.3 for an early metal's d and 0.7 for a metal's p."}, "notes": ["Our DFT code projects the states on free atoms' orbitals, made orthogonal by Löwdin's method, and our own script averages over energy, so counts and shares are approximate.", "A shell's centre is the mean energy of the middle 80% of its filled states, over all its element's atoms, and its marks are the means around their 10% and 90% points. Its count includes its share of the bonds, so a formally empty shell has one too.", "Energies are from the Fermi level, and states are counted down to −12 eV, or −17 for Hf 5d, Zr 4d and Al 3p. A shell may have gaps between its marks, so its centre is a mean and needn't be a level. Weight in a distant band can pull a mark far out, and the centre too.", "Densities of states are of both spins, and are converged to about 5%, except beside narrow peaks and in dips. Those at the Fermi level are averaged over about 0.1 eV, so beside a steep edge they take in its tail.", "The rest of the states lies in shells that aren't named, such as most elements' outer s, or in no orbital, as between the atoms. Most metals' empty p shells aren't projected on, so their neighbours' counts and shares take in part of that weight.", "These states are calculated without spin–orbit coupling, which would split Hf 5d.", "The remaining notes are on the crystal's structure and ground state.", "r²SCAN puts the magnetic metals Cr, Fe and Co too low in energy beside many of their compounds, so one that has been made can seem unstable, most of all where that element is among its competing phases.", "r²SCAN can give a metal moments that are too large, or that the real one lacks, and can choose the wrong order."], "caution": "The crystal's structure or ground state is in some doubt; see the notes after the results.", "values": {"filled_shells": {"Hf 5d": {"electrons_per_atom": 3.0, "centre_eV": -2.61, "lower_mark_eV": -5.3, "upper_mark_eV": -0.4}, "Zr 4d": {"electrons_per_atom": 3.0, "centre_eV": -2.43, "lower_mark_eV": -5.0, "upper_mark_eV": -0.4}, "Fe 3d": {"electrons_per_atom": 6.9, "centre_eV": -2.06, "lower_mark_eV": -3.6, "upper_mark_eV": -0.6}, "Rh 4d": {"electrons_per_atom": 8.3, "centre_eV": -3.09, "lower_mark_eV": -4.3, "upper_mark_eV": -1.5}, "Al 3p": {"electrons_per_atom": 2.3, "centre_eV": -2.93, "lower_mark_eV": -6.0, "upper_mark_eV": -0.6}}, "states_at_the_fermi_level_per_eV_per_atom": 0.5, "mean_states_per_eV_per_atom_in_ranges_from_the_fermi_level": {"−1.5 to 0 eV": 0.72, "−0.3 to 0 eV": 0.56, "0 to 0.3 eV": 0.54, "0 to 1.5 eV": 0.56}, "shares_at_the_fermi_level_percent": {"Zr 4d": 26, "Fe 3d": 20, "Al 3p": 18, "Rh 4d": 13, "Hf 5d": 12, "the rest": 10}, "states_at_the_fermi_level_per_eV_per_atom_of_its_element": {"Hf 5d": 0.56, "Zr 4d": 0.6, "Fe 3d": 0.9, "Rh 4d": 0.29, "Al 3p": 0.28}}, "structure": {"cell": {"a": 3.396, "b": 12.358, "c": 7.171}, "sites": [["Hf", "2a", 0, 0, 0], ["Zr", "4d", 0, 0.2002, 0.4012], ["Fe", "2a", 0, 0, 0.601], ["Rh", "4e", 0.5, 0.1652, 0.1007], ["Al", "2b", 0.5, 0, 0.3449], ["Al", "4e", 0.5, 0.1271, 0.7299]], "relaxed_in": "r²SCAN", "starting_structure": "a calculated one from the Open Quantum Materials Database"}, "ground_state": {"method": "r²SCAN", "program": "our DFT code", "energy_above_hull_meV_per_atom": 66, "magnetic_order": "antiferromagnetic"}, "notes_on_the_results": {"notes": ["Within 1.5 eV of the Fermi level the density of states, per eV and atom and averaged over about 0.1 eV, is highest (1.00) at +1.10 eV. Within 1.5 eV of the Fermi level it is lowest (0.13) at +0.75 eV.", "The remaining notes are on the crystal's structure and ground state.", "In its magnetic order, a distortion shifts atoms by up to 0.09 Å, which is averaged out in the structure that is given."]}, "run_times": {"this_property": ["Our DFT code, r²SCAN single point with density of states (36 atoms, 6×6×6 k-mesh, 11×11×11 k-mesh for the density of states, spin-polarised): 19 min on 16 vCPUs (AMD EPYC)."]}}